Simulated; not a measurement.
{"formula": "MgNH", "space_group": "P6/m", "property": "band gap under pressure", "method": {"name": "r²SCAN, from cells of slightly less and more volume with the shape and atoms relaxed, at 0 K", "program": "dft", "known_error": "In our tests of r²SCAN on nine mostly stiff crystals without moments, the gap's dE/d ln V was on average 1.0 eV from the measured one and its dE/dP 7 meV per GPa, though a soft crystal's error per GPa can be many times that."}, "notes": ["The remaining notes are on the crystal's structure and ground state.", "A real form can lie above another if it is made at high pressure or temperature. DFT can also misrank two forms, as r²SCAN puts rutile above anatase, and hcp Co above bcc.", "The gap in r²SCAN is typically 20 to 30% too narrow, by our tests."], "caution": "Some of these results are doubtful; see the notes after them.", "values": {"gap_slope_with_pressure_meV_per_GPa": 56.7, "gap_slope_with_log_volume_eV": -2.92, "least_direct_gap_slope_with_log_volume_eV": -3.41, "hydrostatic_bulk_modulus_GPa": 51.4}, "structure": {"cell": {"a": 11.551, "c": 3.683}, "sites": [["Mg", "6j", 0.0709, 0.4269, 0], ["Mg", "6k", 0.1342, 0.7181, 0.5], ["N", "6j", 0.1376, 0.632, 0], ["N", "6k", 0.0756, 0.3459, 0.5], ["H", "6j", 0.2377, 0.6649, 0], ["H", "6k", 0.0571, 0.2493, 0.5]], "relaxed_in": "r²SCAN", "starting_structure": "a measured one from the Crystallography Open Database"}, "ground_state": {"method": "r²SCAN", "program": "dft", "energy_above_hull_meV_per_atom": 6, "band_gap_eV": 2.75, "magnetic_order": "none"}, "notes_on_the_results": {"notes": ["With 2% less and more volume (steps of 0.02 in ln V), and the shape and atoms relaxed, the pressure changes by +1.07 and −0.99 GPa, which is a bulk modulus of 51.4 GPa. Each 1% of volume changes a by 0.44% and c by 0.11%.", "The r²SCAN gap changes by +59 meV when squeezed and by −58 meV when stretched, so dE/d ln V is −2.92 eV and dE/dP is 56.7 meV per GPa.", "The least direct gap changes by +69 meV when squeezed and by −68 meV when stretched, so its dE/d ln V is −3.41 eV and its dE/dP is 66.3 meV per GPa.", "Its elastic constants didn't settle whether the structure is mechanically stable, and these results are for it with its symmetry kept.", "The remaining notes are on the crystal's structure and ground state.", "The crystal lies 6 meV per atom above another structure of this formula, one from our own calculations in space group Pnma."]}, "run_times": {"this_property": ["r²SCAN relaxation in a fixed cell, 5 runs (36 atoms, 160 k-points): from 13 s (1 step) to 28 s (5 steps) on 16 vCPUs (AMD EPYC), summing to 98 s.", "r²SCAN single point with band energies, 3 runs (36 atoms, 24 k-points, bands at 33 k-points): 8 to 10 s each on 16 vCPUs (AMD EPYC), summing to 28 s.", "Together these used 34 vCPU-minutes."]}}